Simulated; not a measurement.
{"formula": "ZnSnF4", "space_group": "P-1", "property": "refractive index and optical absorption", "method": {"name": "r²SCAN by independent particles, moved to HSE06's gap, without excitons, local fields, phonons or spin–orbit coupling", "program": "dft", "known_error": "In our tests on 54 crystals with direct gaps over 1.2 eV, it missed the refractive index measured below the gap by 3% on average, while Abbe numbers were about a quarter too high, and absorption near the edge was often only half the measured."}, "notes": ["The onsets rest on HSE06's gap, which is too narrow in such halides, and leave out excitons, which lower a real edge and so take back part of that error. In our tests on five, that gap lay from 1.5 eV under the measured edge of absorption to 0.3 above it.", "Coordinates of k are in the reciprocal axes of the conventional cell.", "The remaining notes are on the crystal's structure and ground state.", "The gap of a halide in r²SCAN is typically 25 to 35% too narrow, by our tests."], "values": {"refractive_index_at_long_wavelengths": 1.77, "electronic_permittivity": 3.13, "refractive_index_at_589_nm": 1.81, "refractive_index_at_589_nm_by_polarisation": {"at 46° from c": 1.77, "at 27° from a": 1.79, "at 8° from b": 1.86}, "birefringence_at_long_wavelengths": 0.077, "birefringence_at_589_nm": 0.097, "abbe_number": 26, "onset_of_direct_absorption_at_1_per_μm_eV": 4.79, "onset_above_band_gap_eV": 0.52, "onset_of_direct_absorption_at_10_per_μm_eV": 5.03, "direct_absorption_at_589_nm_per_μm": 0, "efficiency_of_an_ideal_solar_cell_0.5_μm_thick_by_direct_absorption_percent": 0.0}, "structure": {"cell": {"a": 5.021, "b": 5.444, "c": 6.663, "alpha": 72.8, "beta": 70.86, "gamma": 89.57}, "sites": [["Zn", "1a", 0, 0, 0], ["Zn", "1e", 0.5, 0.5, 0], ["Sn", "2i", 0.2309, 0.7327, 0.5659], ["F", "2i", 0.0203, 0.9731, 0.3089], ["F", "2i", 0.1816, 0.4533, 0.3058], ["F", "2i", 0.236, 0.3486, 0.88], ["F", "2i", 0.3481, 0.829, 0.8787]], "relaxed_in": "r²SCAN", "starting_structure": "a calculated one from the Alexandria database"}, "ground_state": {"method": "r²SCAN", "program": "dft", "energy_above_hull_meV_per_atom": 17, "magnetic_order": "none"}, "notes_on_the_results": {"notes": ["Every transition is moved up by 0.75 eV, which makes the least direct gap 4.27 eV, as in HSE06. That is also its band gap.", "The transition across r²SCAN's least direct gap, at the zone-boundary point k = (0, 0, 0.5), is forbidden or nearly so: its Kane energy 2|p|²/m is under 0.01 eV. The first transition at that point whose mean Kane energy is 1 eV or more lies 0.70 eV higher.", "Direct absorption that is under 1 per μm, but can still matter in a thick piece, begins at the least direct gap of 4.27 eV.", "Some polarisation reaches 1 per μm at 4.59 eV, and at 5.29 eV all of them do, a spread of 0.69 eV. The first polarisation lies nearly perpendicular to the ac plane and the last nearly perpendicular to the ab plane, 78° apart.", "Up to 11 eV, the mean ε₂, smoothed, has peaks of 3.8 at 5.5 eV, 4.2 at 7.5 eV and 2.0 at 9.9 eV."]}, "run_times": {"this_property": ["HSE06 single point with band energies (12 atoms, 36 k-points, bands at 2 k-points): 17 s on 16 vCPUs (AMD EPYC).", "r²SCAN single point with independent-particle optics, 2 runs (12 atoms, 120 k-points): 38 s (1 k-point for the optics, 22 empty bands) and 5.6 min (36 empty bands) on 4 vCPUs (AMD EPYC).", "Together these used 29 vCPU-minutes."]}}